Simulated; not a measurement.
{"formula": "ZnS", "space_group": "P3m1", "property": "point defect", "of": {"defect": "interstitial H"}, "method": {"name": "r²SCAN supercell at one k-point, searched from several starting structures in PBEsol, corrected for its size, and set against HSE06's band edges", "program": "VASP 6.6.1, with our DFT code for the band edges and the permittivity, and pydefect 0.10.1 for the correction", "known_error": "Hydrogen's levels were 0.07 eV from measured ones on average in eight semiconductors, though in wide gaps it came out deep where a shallow state is also seen; formation energies were 0.5 eV off for Schottky and Frenkel pairs, nearly all in halides, and a like calculation of neutral oxygen vacancies was 0.8 eV off."}, "notes": ["Charges from +1 to −1 were calculated, in a supercell of 112 atoms whose images lie 10.1 Å apart. There, at one mean-value k-point, away from Γ, VASP relaxed 13 defect structures with PBEsol, and then, with r²SCAN, the best at each charge that the defect held. A relaxation stops, often at its first step in the second functional, once it is predicted to gain under 4 meV more in the first or 8 meV in the second, and that gain is counted. One that runs out of steps may have up to 50 meV left. The size correction (after Kumagai and Oba) uses a static permittivity of 8.5 to 8.6 by axis.", "H₂ is taken as no richer than at 1000 K and 1 bar, and all else is at 0 K. Steam and hydrogen's other gaseous compounds are counted only as solids at 0 K, so in a crystal that hydrogen reduces easily the true formation energy is higher.", "Only its likeliest places were calculated, so a lower one may have been missed. Only the nearest neighbours are listed, so longer bonds may be left out. HSE06 often makes so wide a gap too narrow, by a few tenths of an eV or, in the widest, by over 2 eV, so levels may lie further from one edge or both than is given, and one just inside the true gap may be missed. The edges' error also passes into the formation energies of charged states, and of those with a shallow or localised carrier.", "The remaining notes are on the crystal's structure and ground state.", "The gap in r²SCAN is typically 20 to 30% too narrow, by our tests."], "caution": "Some of these results are doubtful; see the notes after them.", "structure": {"cell": {"a": 3.81, "c": 24.91}, "sites": [["Zn", "1a", 0, 0, 0], ["Zn", "1a", 0, 0, 0.2504], ["Zn", "1a", 0, 0, 0.6253], ["Zn", "1b", "1/3", "2/3", 0.1251], ["Zn", "1b", "1/3", "2/3", 0.3755], ["Zn", "1b", "1/3", "2/3", 0.7502], ["Zn", "1c", "2/3", "1/3", 0.5004], ["Zn", "1c", "2/3", "1/3", 0.8751], ["S", "1a", 0, 0, 0.0937], ["S", "1a", 0, 0, 0.3442], ["S", "1a", 0, 0, 0.719], ["S", "1b", "1/3", "2/3", 0.2189], ["S", "1b", "1/3", "2/3", 0.4691], ["S", "1b", "1/3", "2/3", 0.8439], ["S", "1c", "2/3", "1/3", 0.594], ["S", "1c", "2/3", "1/3", 0.9688]], "relaxed_in": "r²SCAN", "starting_structure": "a calculated one from the Materials Project"}, "values": {"host_band_gap_eV": 3.38, "stable_charges": [1, -1], "transition_levels": [{"charges": "+1/-1", "above_valence_band_eV": 2.15, "below_conduction_band_eV": 1.23}], "formation_energy_with_fermi_level_at_valence_band_top_eV": {"+1": 0.41, "0": 2.99, "-1": 4.71}, "formation_energy_with_fermi_level_in_mid_gap_eV": 2.1, "growth_for_these_energies": {"favours_the_defect": "most", "chemical_potentials_from_elements_at_0_K_eV": {"H": -0.71}, "in_equilibrium_with": ["H₂ gas at 1000 K and 1 bar"]}, "capture_of_a_carrier": {"charge_before": -1, "captures": "hole", "zero_phonon_line_eV": 1.72, "relaxation_energy_eV": 0.75, "mean_phonon_energy_meV": 23, "huang_rhys_factor": 33.3, "classical_barrier_to_nonradiative_capture_eV": 0.31, "emission_peak_if_radiative_eV": 0.97, "emission_width_at_300_K_eV": 0.48}}, "ground_state": {"method": "r²SCAN", "program": "our DFT code", "energy_above_hull_meV_per_atom": 0, "magnetic_order": "none"}, "notes_on_the_results": {"notes": ["Aligned by the mean electrostatic potential, HSE06's valence-band top lies 0.46 eV below r²SCAN's, and its conduction-band bottom 0.20 eV above r²SCAN's, whose gap is 2.72 eV with the supercell's settings. Unless it is said below, a deep level stays put while those edges move, so its depth changes by that edge's shift.", "The level (+1/−1) takes more than one electron at once (negative U), and there the charge 0 lies 0.43 eV higher.", "At a charge of +1, it has 1 S at 1.35 Å, and one Zn atom has moved 0.7 Å away from it. At a charge of −1, it has 3 Zn at 1.84 to 2.02 Å.", "At a charge of −1 the defect can capture a hole from the valence-band top, which frees 1.72 eV. The atoms then move, by 5.5 amu^½ Å in mass-weighted distance, and give 0.75 eV to phonons, so the emission peaks at 0.97 eV. Of that relaxation, 0.05 eV is the correction for the cell's size, mostly for the ions' polarisation beyond it. The motion and its forces are only those within the cell. By the forces that set off that motion, the phonons' mean energy is 23 meV, and so the Huang–Rhys factor is 33. That makes the band 0.31 eV wide at half its height in the cold, and 0.48 eV at 300 K. The two states' parabolas cross 0.31 eV up, which is the classical barrier to capture without light. Any error in HSE06's gap passes into these energies. This capture is at the level (0/−1), 1.72 eV above the valence-band top and 1.67 eV below the conduction-band bottom. That isn't among the levels above, since the state at a charge of 0 misses being stable by 0.43 eV where it comes nearest. In that state, with one unpaired electron and 54% of the atoms' spin on one H, it has 3 Zn at 2.15 to 2.38 Å and 1 S at 2.60 Å. Stiff modes rule the phonons' mean energy, so the Huang–Rhys factor is a lower bound. In our tests in GaN, this method's emission peaks were 0.15 to 0.9 eV too low.", "Another form of this crystal is 1 meV per atom lower, so this one may be unstable to a distortion that this supercell can't hold."]}, "run_times": {"this_property": ["Our DFT code, r²SCAN single point (16 atoms, 36 k-points): 10 s on 4 vCPUs (AMD EPYC).", "Our DFT code, HSE06 single point (16 atoms, 36 k-points): 42 s on 16 vCPUs (AMD EPYC).", "Our DFT code, r²SCAN single point with band energies (16 atoms, 144 k-points, bands at 4 k-points): 22 s on 4 vCPUs (AMD EPYC).", "Our DFT code, r²SCAN DFPT Γ-point phonons, permittivity and Born charges with their ground state (16 atoms, 98 k-points, further k-points of its own for the field's response): 89 s on 16 vCPUs (AMD EPYC).", "pydefect, finite-size charge corrections, 14 runs: 2 to 3 s each on 4 vCPUs (AMD EPYC), summing to 35 s.", "Its runs, timed or not, include those on the perfect crystal, and any on an element, but not those behind its hull of competing phases."]}}